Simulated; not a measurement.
{"formula": "MnFe3Pd12", "space_group": "P4/mmm", "property": "magnetic moments under pressure", "method": {"name": "r²SCAN, from cells of slightly less and more volume with the shape and atoms relaxed, at 0 K", "program": "dft", "known_error": "In our tests of r²SCAN on three strongly magnetic metals, the net moment's fall with pressure was within 12% of the measured one in two of them, but three times too small in YFe₂, and in 29 crystals whose d ln m/d ln V was 1 or more, another meta-GGA found no magnetic order in half, and typically differed by a factor of two in the rest."}, "notes": ["The remaining notes are on the crystal's structure and ground state.", "r²SCAN puts the magnetic metals Cr, Fe and Co too low in energy beside many of their compounds, so one that has been made can seem unstable, most of all where that element is among its competing phases.", "r²SCAN can give a metal moments that are too large, or that the real one lacks, and can choose the wrong order."], "values": {"log_moment_slope_with_log_volume": 0.14, "hydrostatic_bulk_modulus_GPa": 181}, "structure": {"cell": {"a": 3.869, "c": 15.484}, "sites": [["Mn", "1a", 0, 0, 0], ["Fe", "1b", 0, 0, 0.5], ["Fe", "2g", 0, 0, 0.2496], ["Pd", "1c", 0.5, 0.5, 0], ["Pd", "1d", 0.5, 0.5, 0.5], ["Pd", "2h", 0.5, 0.5, 0.2521], ["Pd", "4i", 0, 0.5, 0.1284], ["Pd", "4i", 0, 0.5, 0.376]], "relaxed_in": "r²SCAN", "starting_structure": "a calculated one from the Alexandria database"}, "ground_state": {"method": "r²SCAN", "program": "dft", "energy_above_hull_meV_per_atom": 2, "magnetic_order": "ferromagnetic"}, "notes_on_the_results": {"notes": ["With 2% less and more volume (steps of 0.02 in ln V), and the shape and atoms relaxed, in the same magnetic order, the pressure changes by +3.81 and −3.42 GPa, which is a bulk modulus of 181 GPa. Each 1% of volume changes a by 0.34% and c by 0.33%.", "The integral of the spin density's size, which is 1.25 μB per atom, changes by −0.30% when squeezed and by +0.27% when stretched, so d ln m/d ln V is 0.14. The net moment changes by −0.032 and +0.031 μB per formula unit."]}, "run_times": {"this_property": ["r²SCAN relaxation in a fixed cell, 5 runs (16 atoms, 392 k-points, spin-polarised): from 37 s (1 step) to 66 s (3 steps) on 16 vCPUs, summing to 4.6 min."]}}